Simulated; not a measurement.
{"step": "O3* → O2* + O*", "covered_by": "O*, 10 in the cell, or 9.1 a nm²", "face": "Ir(211)", "about": "Part of a network of reactions for the thermal atomic layer deposition of Ir on itself. The slab was cut from the crystal at rev-vdW-DF2's lattice (a = 3.859 Å), and is 8.5 Å thick, with its lowest 50% of atoms held. It has (111) terraces three atoms wide, between (100) steps. In rev-vdW-DF2's tests of this slab with Cl, CO and an adatom, a finer k-mesh than the energies' moved an energy of adsorption by up to 0.008 eV (0.4%), a wider cell (where the site was the same) by 0.009 eV (0.5%), and more held layers by 0.02 eV (1.2%), where the percentages are of those energies' mean size.", "method": "Plane-wave PAW DFT in our DFT code. rev-vdW-DF2 made the structures and vibrations, from starts that learned potentials proposed, and r²SCAN+rVV10, optB88-vdW and RPBE are single points on those structures. optB88-vdW is close kin to rev-vdW-DF2, so their agreement shows little. RPBE has no dispersion, so it binds large fragments too weakly, to the slab and to each other. A star marks what is adsorbed. Energies are electronic, with no zero-point energy unless they say so. PET-MAD ran with D3 dispersion. The slab is Ir72, with its lowest 36 atoms held, in a cell of 1.09 nm² by 25 Å, with a dipole correction. Its k-mesh is 2×2 shifted for structures and 3×3 shifted for energies, which are extrapolated from a Gaussian smearing of 0.2 eV. Each energy had a search for lower electronic states. rev-vdW-DF2's also tested for a magnet, and the other methods have spin only where it found one. In a bond or a structure the slab's atoms are marked (s) and the layer's (l), and z is from the slab's highest atom under the layer alone. Atoms count as bonded within 1.22 times the sum of their covalent radii plus 0.1 Å, and hollows of different stacking aren't told apart. Wavenumbers are with the slab held still, so by the reduced mass the stretch of a bond to one of its atoms is too low, by up to about half where that atom is much the lighter. The layer is held still too, so the stretch of a heavy atom's bond to one of its light atoms can be several times too low. The layer's copies are spectators, and whatever the equation names is added to them. Every structure has that same count, which stay whole on the slab but are arranged anew, and its energy is taken against the layer alone, as its own search arranged it, which needn't be the lowest way. What is added can squeeze the spectators into the rest of a small cell, which can cost more than on a wide face at this coverage. Only a metal atom that is added, bare or in a complex, may bond to spectators, and not if one of its ligands is their like. Any other bond to one counts as another species, and so as another step. Whether such a layer would form, or last at a process's temperature, isn't tested here. Each reactant and product is at its lowest found, in a cell of its own with the whole layer. But O3* was sought by landing the free molecule, so a lower form may lie behind a barrier. A path may pass through such a form, and the values still count from the given one.", "the_layer_alone_in_rev-vdW-DF2": {"copies_by_their_bonds": {"O to 2 Ir": 6, "O to 3 Ir": 4}}, "search": "The learned potential PET-MAD began 18 scans and 40 guesses with the bonds half made, tried tops in 112 further arrangements of the spectators, and refined the lowest. DFT tried 3 of its lowest paths, and a lower one may exist. Moves between sites, of the spectators too, are taken to be faster than the step.", "known_errors": ["Against 15 barriers of small molecules on Ru, Rh, Ir and NiAl, derived from measurements (three are those of functionals that match molecular beams, one of them RPBE), the mean absolute error was 0.41 eV (46% of the mean size) in rev-vdW-DF2, 0.50 (55%) in r²SCAN+rVV10, 0.35 (39%) in optB88-vdW and 0.16 (18%) in RPBE. On average rev-vdW-DF2 put the 7 from the gas 0.56 eV (77%) too low, the 5 splittings on the surface 0.29 eV (31%) too low and the 3 recombinations 0.28 eV (22%) too high. In rev-vdW-DF2, 29 differences between them of over 0.2 eV (0.87 on average) were 58% off, and 86% had the right sign. So rev-vdW-DF2 missed our pass mark (0.2 eV and 25%, with differences under 50% off and 85% right in sign). RPBE met it. Trends between faces are barely tested. No measured case had a halogen, a precursor or a large ligand, or was on Mo or a silicide.", "That check is of clean faces. Among spectators only two values were checked, water's binding among O on Ru and CO's barrier to burning among O on Rh (with 0.44 of a layer, against the measured 0.5), and the mean absolute error was 0.18 eV (20% of the mean size) in rev-vdW-DF2, 0.33 (37%) in r²SCAN+rVV10, 0.18 (21%) in optB88-vdW and 0.27 (30%) in RPBE. These are too few for a pass.", "A lower arrangement may exist. A fragment that is no step's reactant has seldom had such a start.", "Of 161 random states and tops on covered faces, a search twice as long from another seed found one lower by over 0.1 eV for 29 (18%), by 1.12 eV at most, and only a higher one for 25. It found one for 1 of the 2 that had none.", "In 14 random cases with no spin in the narrower cells, VASP's r²SCAN+rVV10 gave the saddles' heights over their two ends within 0.008 eV of this program's on average (1.0% of their mean size), and 0.04 eV at worst."], "outcome": "On the lowest proposed path DFT found no saddle, and its start relaxed straight to the products. The top is no stationary point: DFT relaxed it with its reacting coordinates held where PET-MAD's path was highest, and with springs on any other bond within the adsorbate that was about to part.", "top_above_the_reactants_eV": {"covered": {"rev-vdW-DF2": 0.2, "r²SCAN+rVV10": 0.2, "optB88-vdW": 0.18, "RPBE": 0.17, "range": "0.03 eV, 16% of their mean size (0.02 eV without RPBE)"}}, "top_above_the_free_molecule_eV": {"covered": {"r²SCAN+rVV10": -1.41, "optB88-vdW": -1.03, "RPBE": 0.14, "signs": "differ, but only by RPBE's"}}, "top_above_the_products_eV": {"covered": {"rev-vdW-DF2": 2.6, "r²SCAN+rVV10": 2.88, "optB88-vdW": 2.6, "RPBE": 2.33, "range": "0.55 eV, 21% of their mean size (0.28 eV without RPBE)"}}, "reaction_energy_eV": {"covered": {"rev-vdW-DF2": -2.39, "r²SCAN+rVV10": -2.68, "optB88-vdW": -2.42, "RPBE": -2.16, "range": "0.52 eV, 22% of their mean size (0.29 eV without RPBE)", "signs": "agree"}}, "rates": {"about": "By transition-state theory, at kT/h over the highest in free energy of the top and the two sides, with no tunnelling, diffusion or count of equivalent paths. Where two fragments meet, a constant is per site, and is to be multiplied by both coverages. The adsorbate's atoms vibrate harmonically on a rigid slab, with imaginary modes and those under 50 cm⁻¹ raised to that, which understates the entropy of what is loosely bound. They leave out the layer's own vibrations and the entropy of its arrangements.", "°C": [200, 300, 400], "forward": {"rev-vdW-DF2_zero_point_change_to_the_top_eV": 0.0, "rev-vdW-DF2_prefactor_over_the_top_at_300_°C_per_s": "1.3e+12", "log10_rate_constant_per_s": {"rev-vdW-DF2": [10.0, 10.3, 10.6], "r²SCAN+rVV10": [10.0, 10.4, 10.7], "optB88-vdW": [10.2, 10.6, 10.8], "RPBE": [10.3, 10.6, 10.9], "range": [0.3, 0.3, 0.3], "range_without_RPBE": [0.2, 0.3, 0.2]}}, "backward": {"rev-vdW-DF2_zero_point_change_to_the_top_eV": -0.03, "rev-vdW-DF2_prefactor_over_the_top_at_300_°C_per_s": "8.3e+12", "log10_rate_constant_per_s": {"rev-vdW-DF2": [-14.5, -9.7, -6.3], "r²SCAN+rVV10": [-17.5, -12.2, -8.4], "optB88-vdW": [-14.6, -9.7, -6.3], "RPBE": [-11.6, -7.3, -4.3], "range": [5.9, 4.9, 4.1], "range_without_RPBE": [3.0, 2.5, 2.1]}}, "from_the_gas": {"about": "Of an ideal gas that is trapped at every collision, and then either leaves or takes this step, on 15 sites a nm². It assumes a free way to where the path begins, which may be a ready hole in the layer, so the real chance may be orders of magnitude lower.", "collisions_per_site_and_s_at_10_Pa": [12000.0, 11000.0, 9800.0], "log10_chance_per_collision_if_the_way_in_is_free": {"rev-vdW-DF2": [0.0, 0.0, 0.0], "r²SCAN+rVV10": [0.0, 0.0, 0.0], "optB88-vdW": [0.0, 0.0, 0.0], "RPBE": [-6.5, -6.1, -5.8], "range": [6.5, 6.1, 5.8], "range_without_RPBE": [0.0, 0.0, 0.0]}}}, "in_rev-vdW-DF2": {"apart": {"O3*": "O to 1 Ir (×2)", "O*": "O to 2 Ir", "O2*": "O to 1 Ir (×2)"}, "along_the_path": {"top": {"eV_against_the_top_on_the_structures_mesh": 0.0, "parting_O2–O3_Å": 1.46, "bonded": "O to 1 Ir; O to 2 Ir"}, "after": {"eV_against_the_top_on_the_structures_mesh": -0.96, "parting_O2–O3_Å": 2.69, "bonded": "O to 1 Ir; O to 2 Ir"}}, "at_the_top": {"bonds_to_the_slab_Å": {"O1–Ir(s)": [2.13], "O3–Ir(s)": [2.12, 2.13]}, "own_bonds_Å": {"O1–O2": 1.37, "O2–O3": 1.46}, "bader_charge_e": -0.64, "bader_charges_e": {"O1": -0.31, "O2": 0.05, "O3": -0.38}, "work_function_eV": {"the_layer_alone": 6.91, "with_it": 6.76}, "wavenumbers_cm-1": "75 147 179 229 254 345 503 676 864", "to_the_nearest_spectators_Å": ["O3–O(l) 2.65", "O1–O(l) 2.70", "O1–O(l) 2.76"], "structure_Å": "O1 0.00 0.00 1.80; O2 1.15 0.30 2.48; O3 2.02 0.84 1.44; Ir(s) 0.45 1.11 0.04; Ir(s) 2.50 -0.62 -0.03; O(l) 3.79 -1.13 1.27; O(l) -0.26 2.58 1.05; O(l) -1.64 -1.48 0.14"}}, "notes": ["On the clean face's lowest proposed path DFT found no saddle, as it only falls towards the products, so there is no top to compare."], "doubts": ["The barrier to getting through the layer from the gas has no estimate here, and may be what limits this step.", "Some of these results are doubtful; see the notes after them."], "notes_on_the_results": {"doubts": ["In rev-vdW-DF2 7 of 8 starts of O3* didn't stay as they were. The lowest of those became O2* + O*, 1.00 eV below the given state, which may be short-lived.", "On PET-MAD 30 of 56 starts of O3* broke up, so it may split where it reaches the slab, as most of those starts put it in a ready hole in the layer. Its state is only the lowest that stayed whole.", "O3* on the clean face has an imaginary mode, of 275i cm⁻¹, so a lower structure may lie near.", "In rev-vdW-DF2 4 of 5 starts of O3* on the clean face didn't stay as they were. The lowest of those became O2* + O*, 1.35 eV below the given state, which may be short-lived.", "On PET-MAD 105 of 112 starts of O3* on the clean face broke up, so it may split as it lands. Its state is only the lowest that stayed whole.", "On PET-MAD 7 of 40 starts of O2* on the clean face broke up, so it may split as it lands. Its state is only the lowest that stayed whole."]}, "run_times": ["a search for a fragment's layers with the learned potential PET-MAD (94 atoms): 4,144 s on 16 vCPUs (AMD EPYC).", "anneals by molecular dynamics, and relaxations with a learned potential, and not DFT (82 atoms): 104 s on one shared H100.", "relaxations with a learned potential, and not DFT (82 atoms): 1 s on one shared H100.", "rev-vdW-DF2 relaxation of a slab in our DFT code, 5 runs (82 atoms): 66 to 147 s each on 16 vCPUs (AMD EPYC, Intel Xeon).", "rev-vdW-DF2 single point on a slab in our DFT code, with a search for lower electronic states, 3 runs (82 to 85 atoms): 83 to 417 s each on 16 vCPUs (AMD EPYC, Intel Xeon).", "a search for a fragment's poses with the learned potential PET-MAD (75 atoms): 863 s on 16 vCPUs (AMD EPYC).", "a search for a step's saddles with the learned potential PET-MAD, 2 runs (75 to 85 atoms): 1,146 to 1,674 s each on 16 vCPUs (Intel Xeon).", "a search for a fragment's poses among spectators with the learned potential PET-MAD (85 atoms): 690 s on 16 vCPUs (AMD EPYC).", "rev-vdW-DF2 search for a saddle and its ends in our DFT code, with the learned potential PET-MAD choosing the steps (85 atoms): 1,666 s on 16 vCPUs (AMD EPYC).", "r²SCAN+rVV10 single point on a slab in our DFT code, with a search for lower electronic states, 2 runs (82 to 85 atoms): 148 to 194 s each on 16 vCPUs (AMD EPYC).", "optB88-vdW single point on a slab in our DFT code, with a search for lower electronic states, 2 runs (82 to 85 atoms): 52 to 96 s each on 16 vCPUs (AMD EPYC, Intel Xeon).", "RPBE single point on a slab in our DFT code, with a search for lower electronic states, 2 runs (82 to 85 atoms): 38 to 62 s each on 16 vCPUs (AMD EPYC, Intel Xeon).", "rev-vdW-DF2 force constants of an adsorbate by finite differences in our DFT code (85 atoms): 888 s on 16 vCPUs (Intel Xeon)."]}